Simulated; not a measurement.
{"formula": "BaSi6N8", "space_group": "Imm2", "property": "lattice thermal conductivity", "of": {"temperature_K": 300}, "method": {"name": "the phonons' Boltzmann equation with three-phonon, four-phonon and isotope scattering, and wave-like tunnelling between branches, on forces from r²SCAN", "program": "The DFT code, phono3py 4.13 and FourPhonon 1.3, with our own scripts for the force constants", "known_error": "In our test of r²SCAN near 300 K on 44 crystals that are bonded in three dimensions, it lay typically 13% above single crystals' measured values and 50% above polycrystals', and one in ten was off by a factor of 2."}, "notes": ["The crystal is taken as perfectly ordered, and any mixing of its elements on one kind of site, as in a solid solution, would usually lower the conductivity, and greatly if their masses differ widely.", "The conductivity is a mean over directions, for the perfect lattice as it is at 0 K, whether or not that survives to this temperature.", "The force constants were fitted to the forces in 92 randomly displaced supercells, with Born charges found by perturbation theory with r²SCAN.", "The strongest bonds set the cubic forces' share, which says little of a loosely held atom.", "The carriers' medians are weighted by the heat that each mode carries, and that of the free path needn't be the product of the other two. These medians follow whichever modes still carry the heat, so more scattering can raise them.", "Branches are counted from the lowest at each wavevector.", "The phonons' mesh has 450 wavevectors, and a listed mode's share of the heat is that of all its equivalent wavevectors together. The modes nearest Γ also stand for the longer waves that the mesh misses, so their shares, and those of the lowest frequencies, depend on the mesh.", "Tunnelling between branches is in the conductivity, and is left out of the shares of the heat and of the medians.", "The grains' walls are taken to scatter every phonon.", "An element's sites are numbered in the order in which the structure lists them.", "Wavevectors q are in the reciprocal axes of the conventional cell.", "The remaining notes are on the crystal's structure and ground state.", "The gap in r²SCAN is typically 20 to 30% too narrow, by our tests."], "caution": "Some of these results are doubtful; see the notes after them.", "structure": {"cell": {"a": 7.938, "b": 9.356, "c": 4.841}, "sites": [["Ba", "2a", 0, 0, 0], ["Si", "4d", 0, 0.3715, 0.4835], ["Si", "8e", 0.2011, 0.3392, 0.9884], ["N", "4c", 0.2154, 0, 0.5445], ["N", "4d", 0, 0.3176, 0.1386], ["N", "8e", 0.1794, 0.2982, 0.6371]], "relaxed_in": "r²SCAN", "starting_structure": "a calculated one from the Materials Project"}, "values": {"conductivity_W_per_m_K": 22, "conductivity_by_axis_W_per_m_K": null, "isotopically_pure_conductivity_W_per_m_K": 23, "conductivity_in_100_nm_grains_W_per_m_K": 12, "frequency_below_which_heat_is_carried_in_100_nm_grains_cm-1": {"50%": 248, "90%": 443}, "percent_of_heat_by_the_lowest_three_branches_in_100_nm_grains": 14, "lattice_thermal_diffusivity_mm2_per_s": 11, "isochoric_heat_capacity_MJ_per_m3_K": 2.01, "heat_carriers": {"median_free_path_nm": 38, "median_speed_km_per_s": 4.2, "median_lifetime_ps": 9.0, "percent_of_heat_capacity_that_carries_half_the_heat": 1.9}, "frequency_below_which_heat_is_carried_cm-1": {"50%": 141, "90%": 397}, "percent_of_heat_by_frequency_cm-1": {"0 to 50": 26, "50 to 100": 18, "100 to 150": 8, "150 to 200": 9, "200 to 250": 9, "250 to 300": 8, "300 to 350": 6, "350 to 400": 7, "400 to 450": 4, "450 to 500": 2, "over 500": 3}, "percent_of_heat_by_branch": {"1": 23, "2": 14, "3": 7, "4": 6, "5": 8, "6": 6, "7 to 45": 37}, "modes_that_carry_the_most_heat": [{"branch": 1, "at": "q = (0, 0, 1/9)", "equivalent_wavevectors": 2, "frequency_cm-1": 37, "speed_km_per_s": 4.4, "lifetime_ps": 410, "percent_of_heat": 6.8}, {"branch": 1, "at": "q = (0, 1/5, 0)", "equivalent_wavevectors": 2, "frequency_cm-1": 33, "speed_km_per_s": 4.4, "lifetime_ps": 460, "percent_of_heat": 6.7}, {"branch": 2, "at": "q = (0, 1/5, 0)", "equivalent_wavevectors": 2, "frequency_cm-1": 36, "speed_km_per_s": 4.6, "lifetime_ps": 310, "percent_of_heat": 5.0}, {"branch": 1, "at": "q = (1/5, 0, 0)", "equivalent_wavevectors": 2, "frequency_cm-1": 42, "speed_km_per_s": 4.7, "lifetime_ps": 180, "percent_of_heat": 3.7}, {"branch": 2, "at": "q = (0, 0, 1/9)", "equivalent_wavevectors": 2, "frequency_cm-1": 44, "speed_km_per_s": 5.0, "lifetime_ps": 100, "percent_of_heat": 2.2}, {"branch": 3, "at": "q = (0, 1/5, 0)", "equivalent_wavevectors": 2, "frequency_cm-1": 64, "speed_km_per_s": 7.7, "lifetime_ps": 42, "percent_of_heat": 1.9}, {"branch": 1, "at": "q = (0, 1/5, 1/9)", "equivalent_wavevectors": 4, "frequency_cm-1": 55, "speed_km_per_s": 4.2, "lifetime_ps": 70, "percent_of_heat": 1.8}, {"branch": 3, "at": "q = (1/5, 0, 0)", "equivalent_wavevectors": 2, "frequency_cm-1": 68, "speed_km_per_s": 6.3, "lifetime_ps": 46, "percent_of_heat": 1.7}], "heat_capacity_weighted_anharmonic_linewidth_percent_of_frequency": 0.49, "cubic_forces_at_classical_thermal_displacements_percent_of_harmonic": 12, "four_phonon_percent_of_heat_carrying_phonons_scattering": 6, "tunnelling_percent_of_conductivity": 1}, "ground_state": {"method": "r²SCAN", "program": "dft", "energy_above_hull_meV_per_atom": 0, "magnetic_order": "none"}, "notes_on_the_results": {"notes": ["The values by direction aren't settled, since the mesh of phonons is too coarse for them.", "The conductivity would be 8% higher without four-phonon scattering, and 1% lower in the relaxation-time approximation.", "Our own correction for the longest sound waves, which phono3py's mesh samples poorly, gives 15% of the conductivity.", "By the fitted force constants, the lowest optical mode at Γ is 95 cm⁻¹, moving the atoms mostly along c, with 66% of its kinetic energy on Ba, 19% on Si (13% on Si2) and 14% on N; and the lowest mode of the waves that double the cell, at q = (1/2, 1/2, 0), is 75 cm⁻¹, moving the atoms mostly along c, with 98% of its kinetic energy on Ba.", "A separate calculation of its harmonic spectrum, by frozen waves, found no imaginary mode at its own wavevectors."]}, "run_times": {"this_property": ["Drawing of randomly displaced supercells: 3 s on 4 vCPUs (AMD EPYC).", "r²SCAN single point, 40 runs: from 12 s to 18 s (both of those: 60 atoms, 4 k-points) on 4 vCPUs (AMD EPYC), summing to 9.4 min.", "r²SCAN single point, 56 runs: from 6 s to 13 s (both of those: 75 atoms, 4 k-points) on 16 vCPUs (AMD EPYC), summing to 8.6 min.", "r²SCAN DFPT permittivity and Born charges with their ground state (15 atoms, 45 k-points, further k-points of its own for the field's response): 8 s on 16 vCPUs (AMD EPYC).", "phono3py and FourPhonon, phonon Boltzmann transport with three-phonon scattering and randomly sampled four-phonon processes, after a fit of force constants to given forces (15 atoms, 450 three-phonon q-points): 3.4 min on 16 vCPUs (Intel Xeon).", "Together these used 3.9 vCPU-hours."]}}